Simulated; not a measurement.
{"material": "amorphous Ta₀.₈Sc₀.₂O₂.₃ on 4H-SiC", "family": "amorphous insulators on GaN and silicon carbide", "design": {"channel": "4H-SiC", "host": "Ta", "guest": "Sc", "share": 0.2, "nitrogen": 0}, "what": "one periodic stack of amorphous Ta₀.₈Sc₀.₂O₂.₃ and 4H-SiC(0001), with two interfaces", "formula": "Sc6Ta24C120H24O81Si120", "method": "Quenched from the melt with the learned potential PET-MAD, and partly relaxed in r²SCAN with the channel's inner planes held. The barriers use this stack's line-up, HSE06 edges for the channel, and dielectric-dependent PBE0 edges for the vibrating glass. The channel is two mirrored halves, whose backs are capped with hydrogen and face each other across a gap.", "check_against_measurements": {"summary": "Barriers for holes were compared with 18 photoemission values from three groups, mostly of simple oxides on GaN. A change of insulator within one group's values was 0.63 eV off, against 1.03 eV for predicting no change, but among the metal oxides alone it was hardly better than predicting no change. Barriers for electrons failed the same check (1.6 eV off, no better than no change), and oxynitrides, the interface's own dipole and the other properties are unchecked.", "properties": {"barrier for holes": {"bar": "missed, with an error in a change of 0.63 eV, where 0.5 was allowed and predicting no change gives 1.03", "least_change_taken_as_resolved": "0.65 eV"}}, "failed": {"barrier for electrons": "an error in a change of 1.63 eV, against a bar of 0.50 and 1.60 for predicting no change"}}, "known_limit": "Against 12 measured cases on GaN and SiC, ten of this method's conduction edges were within about 0.8 eV, as often high as low. MgO's was about 3 eV too low, and that of an oxide of Al and Ti 1.5 eV too high. So a change in the barrier for electrons between insulators was no better than predicting none.", "caveats": ["By our own rule, a cell is partly crystallised if its cations' strongest Bragg peak is over half a perfect crystal's. Glassy ones have 0.15 to 0.4 of it, and some lie between.", "The hybrid's gaps of these glasses can miss those of real films by about 2 eV either way. Silica's is 9.9 eV against a measured 8.9 (Afanas'ev and Stesmans, 2000), and MgO's barriers on GaN are 2.3 eV for holes and 0.1 for electrons, against a measured 1.2 and 2.8 (Supardan and colleagues, 2019)."], "quench_ps": 13.8, "partly_crystallised": false, "strongest_bragg_peak_of_the_cations": 0.412, "barriers_ev": {"electrons": -0.012, "holes": 2.595}, "r2scan_gap_at_one_k_point_ev": 1.917, "largest_force_left_ev_angstrom": 0.403, "structure_from_learned_potential": {"lattice_angstrom": [[9.228, 5.328, 0.0], [-9.228, 5.328, 0.0], [0.0, 0.0, 46.587]], "sites_fractional": [["Si", 0.9988, 0.4941, 0.5889], ["Si", 0.1645, 0.8319, 0.5873], ["Si", 0.9984, 0.9975, 0.5868], ["Si", 0.167, 0.333, 0.5894], ["Si", 0.3354, 0.6694, 0.5904], ["Si", 0.3329, 0.168, 0.5887], ["Si", 0.5045, 0.506, 0.5901], ["Si", 0.6663, 0.8344, 0.5867], ["Si", 0.4988, 0.0008, 0.5895], ["Si", 0.6653, 0.3345, 0.5887], ["Si", 0.836, 0.6627, 0.5868], ["Si", 0.8339, 0.1657, 0.589], ["C", 0.1664, 0.6645, 0.5758], ["C", 0.3322, 0.0001, 0.575], ["C", 0.1656, 0.1659, 0.5751], ["C", 0.3358, 0.5022, 0.5767], ["C", 0.4991, 0.8343, 0.5748], ["C", 0.5, 0.3368, 0.5754], ["C", 0.6694, 0.6671, 0.5749], ["C", 0.8332, 0.0001, 0.5744], ["C", 0.6662, 0.1671, 0.576], ["C", 0.8337, 0.4966, 0.5743], ["C", 0.9993, 0.8314, 0.5737], ["C", 0.0007, 0.3312, 0.5746], ["Si", 0.1669, 0.666, 0.5348], ["Si", 0.3333, 0.0001, 0.5345], ["Si", 0.1665, 0.1668, 0.5344], ["Si", 0.3339, 0.5006, 0.5352], ["Si", 0.4992, 0.8335, 0.5345], ["Si", 0.4999, 0.3343, 0.5347], ["Si", 0.6666, 0.6661, 0.5342], ["Si", 0.8333, 0.0004, 0.534], ["Si", 0.6665, 0.1668, 0.5349], ["Si", 0.8333, 0.499, 0.5341], ["Si", 1.0, 0.833, 0.5336], ["Si", 0.0001, 0.333, 0.5345], ["C", 0.1667, 0.5, 0.5208], ["C", 0.3333, 0.8333, 0.5208], ["C", 0.1667, 1.0, 0.5208], ["C", 0.3333, 0.3333, 0.5208], ["C", 0.5, 0.6667, 0.5208], ["C", 0.5, 0.1667, 0.5208], ["C", 0.6667, 0.5, 0.5208], ["C", 0.8333, 0.8333, 0.5208], ["C", 0.6667, 1.0, 0.5208], ["C", 0.8333, 0.3333, 0.5208], ["C", 0.0, 0.6667, 0.5208], ["C", 0.0, 0.1667, 0.5208], ["Si", 0.1667, 0.5, 0.4801], ["Si", 0.3333, 0.8333, 0.4801], ["Si", 0.1667, 1.0, 0.4801], ["Si", 0.3333, 0.3333, 0.4801], ["Si", 0.5, 0.6667, 0.4801], ["Si", 0.5, 0.1667, 0.4801], ["Si", 0.6667, 0.5, 0.4801], ["Si", 0.8333, 0.8333, 0.4801], ["Si", 0.6667, 1.0, 0.4801], ["Si", 0.8333, 0.3333, 0.4801], ["Si", 0.0, 0.6667, 0.4801], ["Si", 0.0, 0.1667, 0.4801], ["C", 0.1667, 0.6667, 0.4666], ["C", 0.3333, 0.0, 0.4666], ["C", 0.1667, 0.1667, 0.4666], ["C", 0.3333, 0.5, 0.4666], ["C", 0.5, 0.8333, 0.4666], ["C", 0.5, 0.3333, 0.4666], ["C", 0.6667, 0.6667, 0.4666], ["C", 0.8333, 0.0, 0.4666], ["C", 0.6667, 0.1667, 0.4666], ["C", 0.8333, 0.5, 0.4666], ["C", 0.0, 0.8333, 0.4666], ["C", 0.0, 0.3333, 0.4666], ["Si", 0.1667, 0.6667, 0.4261], ["Si", 0.3333, 0.0, 0.4261], ["Si", 0.1667, 0.1667, 0.4261], ["Si", 0.3333, 0.5, 0.4261], ["Si", 0.5, 0.8333, 0.4261], ["Si", 0.5, 0.3333, 0.4261], ["Si", 0.6667, 0.6667, 0.4261], ["Si", 0.8333, 0.0, 0.4261], ["Si", 0.6667, 0.1667, 0.4261], ["Si", 0.8333, 0.5, 0.4261], ["Si", 0.0, 0.8333, 0.4261], ["Si", 0.0, 0.3333, 0.4261], ["C", 1.0, 0.5, 0.4127], ["C", 0.1667, 0.8333, 0.4127], ["C", 0.0, 0.0, 0.4127], ["C", 0.1667, 0.3333, 0.4127], ["C", 0.3333, 0.6667, 0.4127], ["C", 0.3333, 0.1667, 0.4127], ["C", 0.5, 0.5, 0.4127], ["C", 0.6667, 0.8333, 0.4127], ["C", 0.5, 1.0, 0.4127], ["C", 0.6667, 0.3333, 0.4127], ["C", 0.8333, 0.6667, 0.4127], ["C", 0.8333, 0.1667, 0.4127], ["Si", 1.0, 0.5, 0.3721], ["Si", 0.1667, 0.8333, 0.3721], ["Si", 0.0, 0.0, 0.3721], ["Si", 0.1667, 0.3333, 0.3721], ["Si", 0.3333, 0.6667, 0.3721], ["Si", 0.3333, 0.1667, 0.3721], ["Si", 0.5, 0.5, 0.3721], ["Si", 0.6667, 0.8333, 0.3721], ["Si", 0.5, 1.0, 0.3721], ["Si", 0.6667, 0.3333, 0.3721], ["Si", 0.8333, 0.6667, 0.3721], ["Si", 0.8333, 0.1667, 0.3721], ["C", 0.1667, 0.6667, 0.3585], ["C", 0.3333, 0.0, 0.3585], ["C", 0.1667, 0.1667, 0.3585], ["C", 0.3333, 0.5, 0.3585], ["C", 0.5, 0.8333, 0.3585], ["C", 0.5, 0.3333, 0.3585], ["C", 0.6667, 0.6667, 0.3585], ["C", 0.8333, 0.0, 0.3585], ["C", 0.6667, 0.1667, 0.3585], ["C", 0.8333, 0.5, 0.3585], ["C", 0.0, 0.8333, 0.3585], ["C", 0.0, 0.3333, 0.3585], ["H", 0.1667, 0.6667, 0.3355], ["H", 0.3333, 0.0, 0.3355], ["H", 0.1667, 0.1667, 0.3355], ["H", 0.3333, 0.5, 0.3355], ["H", 0.5, 0.8333, 0.3355], ["H", 0.5, 0.3333, 0.3355], ["H", 0.6667, 0.6667, 0.3355], ["H", 0.8333, 0.0, 0.3355], ["H", 0.6667, 0.1667, 0.3355], ["H", 0.8333, 0.5, 0.3355], ["H", 0.0, 0.8333, 0.3355], ["H", 0.0, 0.3333, 0.3355], ["Si", 0.001, 0.5071, 0.0003], ["Si", 0.1704, 0.8412, 0.9994], ["Si", 0.9973, 0.0034, 0.9989], ["Si", 0.1622, 0.3384, 0.0005], ["Si", 0.3298, 0.6716, 0.9989], ["Si", 0.3297, 0.172, 0.0014], ["Si", 0.4947, 0.5027, 0.0009], ["Si", 0.6675, 0.8428, 0.9977], ["Si", 0.4984, 0.0068, 0.9999], ["Si", 0.664, 0.339, 0.0011], ["Si", 0.8302, 0.6718, 0.0], ["Si", 0.8296, 0.1692, 0.9998], ["C", 0.1663, 0.6729, 0.0138], ["C", 0.3333, 0.0068, 0.0139], ["C", 0.1626, 0.1709, 0.0135], ["C", 0.3297, 0.5042, 0.0135], ["C", 0.4988, 0.8382, 0.0123], ["C", 0.4973, 0.3373, 0.0145], ["C", 0.6634, 0.6718, 0.0127], ["C", 0.8323, 0.0042, 0.0136], ["C", 0.6646, 0.1717, 0.0135], ["C", 0.8328, 0.5056, 0.0133], ["C", 0.9997, 0.8365, 0.0125], ["C", 0.9966, 0.3372, 0.0132], ["Si", 0.1668, 0.668, 0.0539], ["Si", 0.3334, 0.0009, 0.0542], ["Si", 0.1655, 0.1672, 0.054], ["Si", 0.3327, 0.5009, 0.054], ["Si", 0.5, 0.834, 0.0533], ["Si", 0.4995, 0.3338, 0.0545], ["Si", 0.6662, 0.6681, 0.0536], ["Si", 0.833, 0.0005, 0.0537], ["Si", 0.6662, 0.1671, 0.054], ["Si", 0.8336, 0.5013, 0.054], ["Si", 0.9999, 0.8336, 0.0535], ["Si", 0.9994, 0.3336, 0.0539], ["C", 0.1667, 0.5, 0.0674], ["C", 0.3333, 0.8333, 0.0674], ["C", 0.1667, 1.0, 0.0674], ["C", 0.3333, 0.3333, 0.0674], ["C", 0.5, 0.6667, 0.0674], ["C", 0.5, 0.1667, 0.0674], ["C", 0.6667, 0.5, 0.0674], ["C", 0.8333, 0.8333, 0.0674], ["C", 0.6667, 1.0, 0.0674], ["C", 0.8333, 0.3333, 0.0674], ["C", 0.0, 0.6667, 0.0674], ["C", 0.0, 0.1667, 0.0674], ["Si", 0.1667, 0.5, 0.1081], ["Si", 0.3333, 0.8333, 0.1081], ["Si", 0.1667, 1.0, 0.1081], ["Si", 0.3333, 0.3333, 0.1081], ["Si", 0.5, 0.6667, 0.1081], ["Si", 0.5, 0.1667, 0.1081], ["Si", 0.6667, 0.5, 0.1081], ["Si", 0.8333, 0.8333, 0.1081], ["Si", 0.6667, 1.0, 0.1081], ["Si", 0.8333, 0.3333, 0.1081], ["Si", 0.0, 0.6667, 0.1081], ["Si", 0.0, 0.1667, 0.1081], ["C", 0.1667, 0.6667, 0.1216], ["C", 0.3333, 0.0, 0.1216], ["C", 0.1667, 0.1667, 0.1216], ["C", 0.3333, 0.5, 0.1216], ["C", 0.5, 0.8333, 0.1216], ["C", 0.5, 0.3333, 0.1216], ["C", 0.6667, 0.6667, 0.1216], ["C", 0.8333, 0.0, 0.1216], ["C", 0.6667, 0.1667, 0.1216], ["C", 0.8333, 0.5, 0.1216], ["C", 0.0, 0.8333, 0.1216], ["C", 0.0, 0.3333, 0.1216], ["Si", 0.1667, 0.6667, 0.1622], ["Si", 0.3333, 0.0, 0.1622], ["Si", 0.1667, 0.1667, 0.1622], ["Si", 0.3333, 0.5, 0.1622], ["Si", 0.5, 0.8333, 0.1622], ["Si", 0.5, 0.3333, 0.1622], ["Si", 0.6667, 0.6667, 0.1622], ["Si", 0.8333, 0.0, 0.1622], ["Si", 0.6667, 0.1667, 0.1622], ["Si", 0.8333, 0.5, 0.1622], ["Si", 0.0, 0.8333, 0.1622], ["Si", 0.0, 0.3333, 0.1622], ["C", 1.0, 0.5, 0.1755], ["C", 0.1667, 0.8333, 0.1755], ["C", 0.0, 0.0, 0.1755], ["C", 0.1667, 0.3333, 0.1755], ["C", 0.3333, 0.6667, 0.1755], ["C", 0.3333, 0.1667, 0.1755], ["C", 0.5, 0.5, 0.1755], ["C", 0.6667, 0.8333, 0.1755], ["C", 0.5, 1.0, 0.1755], ["C", 0.6667, 0.3333, 0.1755], ["C", 0.8333, 0.6667, 0.1755], ["C", 0.8333, 0.1667, 0.1755], ["Si", 1.0, 0.5, 0.2162], ["Si", 0.1667, 0.8333, 0.2162], ["Si", 0.0, 0.0, 0.2162], ["Si", 0.1667, 0.3333, 0.2162], ["Si", 0.3333, 0.6667, 0.2162], ["Si", 0.3333, 0.1667, 0.2162], ["Si", 0.5, 0.5, 0.2162], ["Si", 0.6667, 0.8333, 0.2162], ["Si", 0.5, 1.0, 0.2162], ["Si", 0.6667, 0.3333, 0.2162], ["Si", 0.8333, 0.6667, 0.2162], ["Si", 0.8333, 0.1667, 0.2162], ["C", 0.1667, 0.6667, 0.2297], ["C", 0.3333, 0.0, 0.2297], ["C", 0.1667, 0.1667, 0.2297], ["C", 0.3333, 0.5, 0.2297], ["C", 0.5, 0.8333, 0.2297], ["C", 0.5, 0.3333, 0.2297], ["C", 0.6667, 0.6667, 0.2297], ["C", 0.8333, 0.0, 0.2297], ["C", 0.6667, 0.1667, 0.2297], ["C", 0.8333, 0.5, 0.2297], ["C", 0.0, 0.8333, 0.2297], ["C", 0.0, 0.3333, 0.2297], ["H", 0.1667, 0.6667, 0.2527], ["H", 0.3333, 0.0, 0.2527], ["H", 0.1667, 0.1667, 0.2527], ["H", 0.3333, 0.5, 0.2527], ["H", 0.5, 0.8333, 0.2527], ["H", 0.5, 0.3333, 0.2527], ["H", 0.6667, 0.6667, 0.2527], ["H", 0.8333, 0.0, 0.2527], ["H", 0.6667, 0.1667, 0.2527], ["H", 0.8333, 0.5, 0.2527], ["H", 0.0, 0.8333, 0.2527], ["H", 0.0, 0.3333, 0.2527], ["O", 0.7565, 0.411, 0.8394], ["O", 0.653, 0.3828, 0.6778], ["Ta", 0.5888, 0.9025, 0.7191], ["Ta", 0.9492, 0.4054, 0.7186], ["O", 0.9713, 0.0635, 0.7899], ["Ta", 0.3897, 0.2193, 0.8832], ["O", 0.1658, 0.3481, 0.9642], ["O", 0.2062, 0.7197, 0.9182], ["O", 0.0078, 0.9012, 0.8443], ["O", 0.4801, 0.3663, 0.9202], ["O", 0.083, 0.2095, 0.8379], ["Ta", 0.429, 0.3005, 0.7724], ["O", 0.5666, 0.0574, 0.7035], ["O", 0.9848, 0.474, 0.6239], ["O", 0.428, 0.418, 0.87], ["O", 0.9927, 0.8383, 0.9074], ["O", 0.84, 0.1588, 0.6238], ["O", 0.4011, 0.4417, 0.7502], ["O", 0.9898, 0.9721, 0.6221], ["Ta", 0.1275, 0.0725, 0.8211], ["O", 0.4602, 0.7082, 0.7265], ["O", 0.6436, 0.6535, 0.9155], ["O", 0.2838, 0.1263, 0.8497], ["O", 0.5011, 0.9324, 0.824], ["O", 0.8149, 0.1643, 0.9652], ["Sc", 0.8438, 0.476, 0.6506], ["O", 0.3422, 0.6863, 0.6257], ["Ta", 0.1205, 0.781, 0.706], ["Ta", 0.7984, 0.3743, 0.8839], ["Ta", 0.052, 0.3671, 0.8381], ["O", 0.8119, 0.9958, 0.914], ["O", 0.3184, 0.1846, 0.9662], ["O", 0.8537, 0.6571, 0.6224], ["Ta", 0.6971, 0.0484, 0.9329], ["O", 0.0132, 0.5129, 0.9654], ["O", 0.9793, 0.4104, 0.8056], ["O", 0.1331, 0.9371, 0.7931], ["Ta", 0.6083, 0.7153, 0.6557], ["Ta", 0.1176, 0.7632, 0.7817], ["O", 0.4223, 0.117, 0.7864], ["O", 0.2892, 0.3269, 0.6949], ["O", 0.0346, 0.1189, 0.6769], ["Ta", 0.5408, 0.0402, 0.7913], ["O", 0.5822, 0.2721, 0.8775], ["Ta", 0.6618, 0.5023, 0.941], ["Sc", 0.3361, 0.7576, 0.8453], ["O", 0.616, 0.4095, 0.7873], ["O", 0.4873, 0.5692, 0.6827], ["Ta", 0.1433, 0.5372, 0.9347], ["O", 0.4841, 0.9945, 0.6243], ["Ta", 0.4692, 0.5768, 0.8931], ["O", 0.2295, 0.7319, 0.8061], ["O", 0.5225, 0.525, 0.6264], ["O", 0.9231, 0.3601, 0.6794], ["Ta", 0.3511, 0.5008, 0.7158], ["Ta", 0.297, 0.31, 0.9407], ["Ta", 0.9811, 0.828, 0.6473], ["O", 0.3867, 0.167, 0.6819], ["Ta", 0.9527, 0.1047, 0.7525], ["O", 0.7165, 0.2119, 0.7937], ["Sc", 0.858, 0.8638, 0.9354], ["O", 0.3124, 0.6656, 0.9644], ["O", 0.8955, 0.2923, 0.8624], ["O", 0.7294, 0.2071, 0.9106], ["O", 0.2074, 0.5335, 0.8503], ["O", 0.7447, 0.3229, 0.7275], ["O", 0.6827, 0.8629, 0.9629], ["O", 0.7976, 0.7733, 0.6668], ["O", 0.2736, 0.2417, 0.7972], ["O", 0.4729, 0.7152, 0.8708], ["O", 0.9355, 0.588, 0.871], ["Sc", 0.3293, 0.842, 0.6462], ["O", 0.6604, 0.361, 0.9664], ["O", 0.6622, 0.3499, 0.624], ["O", 0.1266, 0.1654, 0.7353], ["O", 0.1421, 0.9386, 0.6718], ["O", 0.3509, 0.0538, 0.9102], ["O", 0.3046, 0.4962, 0.9189], ["O", 0.4986, 0.0152, 0.9645], ["O", 0.4452, 0.2278, 0.7357], ["O", 0.2268, 0.8338, 0.8657], ["O", 0.9842, 0.6718, 0.6721], ["O", 0.7763, 0.4853, 0.9145], ["O", 0.7835, 0.9635, 0.7313], ["O", 0.1633, 0.4765, 0.7178], ["Ta", 0.1826, 0.1165, 0.6966], ["Ta", 0.795, 0.4169, 0.8024], ["O", 0.6592, 0.8249, 0.6215], ["O", 0.2016, 0.7862, 0.7457], ["O", 0.484, 0.4858, 0.9655], ["O", 0.9221, 0.6119, 0.7873], ["O", 0.9403, 0.2708, 0.7491], ["Ta", 0.565, 0.2323, 0.7057], ["Sc", 0.9989, 0.2547, 0.65], ["Sc", 0.4807, 0.3298, 0.6482], ["O", 0.8085, 0.6672, 0.9641], ["O", 0.1516, 0.8277, 0.6231], ["O", 0.1621, 0.3297, 0.6242], ["O", 0.2189, 0.2062, 0.9079], ["O", 0.9973, 0.4371, 0.9095], ["Ta", 0.3423, 0.9087, 0.9337], ["O", 0.5061, 0.9057, 0.9186], ["O", 0.9792, 0.5898, 0.7232], ["O", 0.2871, 0.8053, 0.6892], ["Ta", 0.0376, 0.7874, 0.8729], ["O", 0.107, 0.9388, 0.7217], ["O", 0.5475, 0.9487, 0.7575], ["O", 0.9942, 0.9965, 0.9644], ["O", 0.5911, 0.8525, 0.6783], ["O", 0.3401, 0.1811, 0.6233], ["O", 0.2013, 0.8643, 0.9649]]}, "structure_after_r2scan": {"lattice_angstrom": [[9.228, 5.328, 0.0], [-9.228, 5.328, 0.0], [0.0, 0.0, 46.587]], "sites_fractional": [["Si", 0.9999, 0.4969, 0.5879], ["Si", 0.1641, 0.831, 0.5865], ["Si", 0.9992, 0.997, 0.5869], ["Si", 0.1655, 0.3315, 0.5893], ["Si", 0.3331, 0.6689, 0.5899], ["Si", 0.3347, 0.1685, 0.5895], ["Si", 0.5037, 0.5022, 0.5893], ["Si", 0.6655, 0.8317, 0.5869], ["Si", 0.4985, 0.9991, 0.5898], ["Si", 0.6672, 0.3353, 0.5891], ["Si", 0.8363, 0.6651, 0.5864], ["Si", 0.8336, 0.1654, 0.5887], ["C", 0.1664, 0.6652, 0.5748], ["C", 0.3326, 0.0003, 0.5753], ["C", 0.1667, 0.1654, 0.5754], ["C", 0.3346, 0.5008, 0.5769], ["C", 0.4998, 0.8336, 0.575], ["C", 0.5008, 0.3349, 0.5754], ["C", 0.6683, 0.6658, 0.5746], ["C", 0.833, 0.9987, 0.5747], ["C", 0.6662, 0.1668, 0.5763], ["C", 0.8337, 0.4983, 0.5743], ["C", 0.9997, 0.8325, 0.5734], ["C", 0.0004, 0.3315, 0.5746], ["Si", 0.1669, 0.6661, 0.5343], ["Si", 0.3334, 0.0003, 0.5346], ["Si", 0.1668, 0.1664, 0.5345], ["Si", 0.3335, 0.5002, 0.5352], ["Si", 0.4995, 0.8334, 0.5345], ["Si", 0.5001, 0.3337, 0.5347], ["Si", 0.6666, 0.6659, 0.5341], ["Si", 0.8333, 1.0, 0.5341], ["Si", 0.6664, 0.1667, 0.535], ["Si", 0.8331, 0.4992, 0.5341], ["Si", 1.0, 0.8332, 0.5335], ["Si", 0.0, 0.3329, 0.5344], ["C", 0.1667, 0.5, 0.5208], ["C", 0.3333, 0.8333, 0.5208], ["C", 0.1667, 1.0, 0.5208], ["C", 0.3333, 0.3333, 0.5208], ["C", 0.5, 0.6667, 0.5208], ["C", 0.5, 0.1667, 0.5208], ["C", 0.6667, 0.5, 0.5208], ["C", 0.8333, 0.8333, 0.5208], ["C", 0.6667, 1.0, 0.5208], ["C", 0.8333, 0.3333, 0.5208], ["C", 0.0, 0.6667, 0.5208], ["C", 0.0, 0.1667, 0.5208], ["Si", 0.1667, 0.5, 0.4801], ["Si", 0.3333, 0.8333, 0.4801], ["Si", 0.1667, 1.0, 0.4801], ["Si", 0.3333, 0.3333, 0.4801], ["Si", 0.5, 0.6667, 0.4801], ["Si", 0.5, 0.1667, 0.4801], ["Si", 0.6667, 0.5, 0.4801], ["Si", 0.8333, 0.8333, 0.4801], ["Si", 0.6667, 1.0, 0.4801], ["Si", 0.8333, 0.3333, 0.4801], ["Si", 0.0, 0.6667, 0.4801], ["Si", 0.0, 0.1667, 0.4801], ["C", 0.1667, 0.6667, 0.4666], ["C", 0.3333, 0.0, 0.4666], ["C", 0.1667, 0.1667, 0.4666], ["C", 0.3333, 0.5, 0.4666], ["C", 0.5, 0.8333, 0.4666], ["C", 0.5, 0.3333, 0.4666], ["C", 0.6667, 0.6667, 0.4666], ["C", 0.8333, 0.0, 0.4666], ["C", 0.6667, 0.1667, 0.4666], ["C", 0.8333, 0.5, 0.4666], ["C", 0.0, 0.8333, 0.4666], ["C", 0.0, 0.3333, 0.4666], ["Si", 0.1667, 0.6667, 0.4261], ["Si", 0.3333, 0.0, 0.4261], ["Si", 0.1667, 0.1667, 0.4261], ["Si", 0.3333, 0.5, 0.4261], ["Si", 0.5, 0.8333, 0.4261], ["Si", 0.5, 0.3333, 0.4261], ["Si", 0.6667, 0.6667, 0.4261], ["Si", 0.8333, 0.0, 0.4261], ["Si", 0.6667, 0.1667, 0.4261], ["Si", 0.8333, 0.5, 0.4261], ["Si", 0.0, 0.8333, 0.4261], ["Si", 0.0, 0.3333, 0.4261], ["C", 1.0, 0.5, 0.4127], ["C", 0.1667, 0.8333, 0.4127], ["C", 0.0, 0.0, 0.4127], ["C", 0.1667, 0.3333, 0.4127], ["C", 0.3333, 0.6667, 0.4127], ["C", 0.3333, 0.1667, 0.4127], ["C", 0.5, 0.5, 0.4127], ["C", 0.6667, 0.8333, 0.4127], ["C", 0.5, 1.0, 0.4127], ["C", 0.6667, 0.3333, 0.4127], ["C", 0.8333, 0.6667, 0.4127], ["C", 0.8333, 0.1667, 0.4127], ["Si", 1.0, 0.5, 0.3721], ["Si", 0.1667, 0.8333, 0.3721], ["Si", 0.0, 0.0, 0.3721], ["Si", 0.1667, 0.3333, 0.3721], ["Si", 0.3333, 0.6667, 0.3721], ["Si", 0.3333, 0.1667, 0.3721], ["Si", 0.5, 0.5, 0.3721], ["Si", 0.6667, 0.8333, 0.3721], ["Si", 0.5, 1.0, 0.3721], ["Si", 0.6667, 0.3333, 0.3721], ["Si", 0.8333, 0.6667, 0.3721], ["Si", 0.8333, 0.1667, 0.3721], ["C", 0.1667, 0.6667, 0.3585], ["C", 0.3333, 0.0, 0.3585], ["C", 0.1667, 0.1667, 0.3585], ["C", 0.3333, 0.5, 0.3585], ["C", 0.5, 0.8333, 0.3585], ["C", 0.5, 0.3333, 0.3585], ["C", 0.6667, 0.6667, 0.3585], ["C", 0.8333, 0.0, 0.3585], ["C", 0.6667, 0.1667, 0.3585], ["C", 0.8333, 0.5, 0.3585], ["C", 0.0, 0.8333, 0.3585], ["C", 0.0, 0.3333, 0.3585], ["H", 0.1667, 0.6667, 0.3355], ["H", 0.3333, 0.0, 0.3355], ["H", 0.1667, 0.1667, 0.3355], ["H", 0.3333, 0.5, 0.3355], ["H", 0.5, 0.8333, 0.3355], ["H", 0.5, 0.3333, 0.3355], ["H", 0.6667, 0.6667, 0.3355], ["H", 0.8333, 0.0, 0.3355], ["H", 0.6667, 0.1667, 0.3355], ["H", 0.8333, 0.5, 0.3355], ["H", 0.0, 0.8333, 0.3355], ["H", 0.0, 0.3333, 0.3355], ["Si", 0.002, 0.5036, 0.0005], ["Si", 0.1706, 0.8374, 0.9996], ["Si", 0.9983, 0.0002, 0.9989], ["Si", 0.1637, 0.3357, 0.0004], ["Si", 0.3315, 0.6701, 0.9988], ["Si", 0.3309, 0.1684, 0.0018], ["Si", 0.4965, 0.4991, 0.0005], ["Si", 0.6685, 0.839, 0.9982], ["Si", 0.4993, 0.003, 0.0001], ["Si", 0.665, 0.3347, 0.0015], ["Si", 0.8314, 0.6679, 0.0], ["Si", 0.8302, 0.1654, 0.9998], ["C", 0.167, 0.6699, 0.0137], ["C", 0.3339, 0.0034, 0.0139], ["C", 0.1636, 0.1685, 0.0134], ["C", 0.3316, 0.5023, 0.0129], ["C", 0.4999, 0.8353, 0.0124], ["C", 0.4984, 0.3344, 0.0145], ["C", 0.6645, 0.6686, 0.0124], ["C", 0.8335, 0.0013, 0.0135], ["C", 0.6656, 0.1683, 0.0135], ["C", 0.8339, 0.5025, 0.0132], ["C", 0.0002, 0.8336, 0.0124], ["C", 0.9975, 0.3338, 0.013], ["Si", 0.1669, 0.6675, 0.0539], ["Si", 0.3336, 0.0004, 0.0542], ["Si", 0.1654, 0.1668, 0.054], ["Si", 0.3331, 0.5006, 0.0538], ["Si", 0.5001, 0.8334, 0.0534], ["Si", 0.4995, 0.3333, 0.0545], ["Si", 0.6662, 0.6674, 0.0536], ["Si", 0.8333, 0.0, 0.0537], ["Si", 0.6662, 0.1665, 0.0541], ["Si", 0.8339, 0.5009, 0.054], ["Si", 0.9999, 0.8329, 0.0535], ["Si", 0.9995, 0.3329, 0.0539], ["C", 0.1667, 0.5, 0.0674], ["C", 0.3333, 0.8333, 0.0674], ["C", 0.1667, 1.0, 0.0674], ["C", 0.3333, 0.3333, 0.0674], ["C", 0.5, 0.6667, 0.0674], ["C", 0.5, 0.1667, 0.0674], ["C", 0.6667, 0.5, 0.0674], ["C", 0.8333, 0.8333, 0.0674], ["C", 0.6667, 1.0, 0.0674], ["C", 0.8333, 0.3333, 0.0674], ["C", 0.0, 0.6667, 0.0674], ["C", 0.0, 0.1667, 0.0674], ["Si", 0.1667, 0.5, 0.1081], ["Si", 0.3333, 0.8333, 0.1081], ["Si", 0.1667, 1.0, 0.1081], ["Si", 0.3333, 0.3333, 0.1081], ["Si", 0.5, 0.6667, 0.1081], ["Si", 0.5, 0.1667, 0.1081], ["Si", 0.6667, 0.5, 0.1081], ["Si", 0.8333, 0.8333, 0.1081], ["Si", 0.6667, 1.0, 0.1081], ["Si", 0.8333, 0.3333, 0.1081], ["Si", 0.0, 0.6667, 0.1081], ["Si", 0.0, 0.1667, 0.1081], ["C", 0.1667, 0.6667, 0.1216], ["C", 0.3333, 0.0, 0.1216], ["C", 0.1667, 0.1667, 0.1216], ["C", 0.3333, 0.5, 0.1216], ["C", 0.5, 0.8333, 0.1216], ["C", 0.5, 0.3333, 0.1216], ["C", 0.6667, 0.6667, 0.1216], ["C", 0.8333, 0.0, 0.1216], ["C", 0.6667, 0.1667, 0.1216], ["C", 0.8333, 0.5, 0.1216], ["C", 0.0, 0.8333, 0.1216], ["C", 0.0, 0.3333, 0.1216], ["Si", 0.1667, 0.6667, 0.1622], ["Si", 0.3333, 0.0, 0.1622], ["Si", 0.1667, 0.1667, 0.1622], ["Si", 0.3333, 0.5, 0.1622], ["Si", 0.5, 0.8333, 0.1622], ["Si", 0.5, 0.3333, 0.1622], ["Si", 0.6667, 0.6667, 0.1622], ["Si", 0.8333, 0.0, 0.1622], ["Si", 0.6667, 0.1667, 0.1622], ["Si", 0.8333, 0.5, 0.1622], ["Si", 0.0, 0.8333, 0.1622], ["Si", 0.0, 0.3333, 0.1622], ["C", 1.0, 0.5, 0.1755], ["C", 0.1667, 0.8333, 0.1755], ["C", 0.0, 0.0, 0.1755], ["C", 0.1667, 0.3333, 0.1755], ["C", 0.3333, 0.6667, 0.1755], ["C", 0.3333, 0.1667, 0.1755], ["C", 0.5, 0.5, 0.1755], ["C", 0.6667, 0.8333, 0.1755], ["C", 0.5, 1.0, 0.1755], ["C", 0.6667, 0.3333, 0.1755], ["C", 0.8333, 0.6667, 0.1755], ["C", 0.8333, 0.1667, 0.1755], ["Si", 1.0, 0.5, 0.2162], ["Si", 0.1667, 0.8333, 0.2162], ["Si", 0.0, 0.0, 0.2162], ["Si", 0.1667, 0.3333, 0.2162], ["Si", 0.3333, 0.6667, 0.2162], ["Si", 0.3333, 0.1667, 0.2162], ["Si", 0.5, 0.5, 0.2162], ["Si", 0.6667, 0.8333, 0.2162], ["Si", 0.5, 1.0, 0.2162], ["Si", 0.6667, 0.3333, 0.2162], ["Si", 0.8333, 0.6667, 0.2162], ["Si", 0.8333, 0.1667, 0.2162], ["C", 0.1667, 0.6667, 0.2297], ["C", 0.3333, 0.0, 0.2297], ["C", 0.1667, 0.1667, 0.2297], ["C", 0.3333, 0.5, 0.2297], ["C", 0.5, 0.8333, 0.2297], ["C", 0.5, 0.3333, 0.2297], ["C", 0.6667, 0.6667, 0.2297], ["C", 0.8333, 0.0, 0.2297], ["C", 0.6667, 0.1667, 0.2297], ["C", 0.8333, 0.5, 0.2297], ["C", 0.0, 0.8333, 0.2297], ["C", 0.0, 0.3333, 0.2297], ["H", 0.1667, 0.6667, 0.2527], ["H", 0.3333, 0.0, 0.2527], ["H", 0.1667, 0.1667, 0.2527], ["H", 0.3333, 0.5, 0.2527], ["H", 0.5, 0.8333, 0.2527], ["H", 0.5, 0.3333, 0.2527], ["H", 0.6667, 0.6667, 0.2527], ["H", 0.8333, 0.0, 0.2527], ["H", 0.6667, 0.1667, 0.2527], ["H", 0.8333, 0.5, 0.2527], ["H", 0.0, 0.8333, 0.2527], ["H", 0.0, 0.3333, 0.2527], ["O", 0.7655, 0.3725, 0.8396], ["O", 0.6615, 0.3418, 0.6792], ["Ta", 0.6057, 0.8534, 0.7187], ["Ta", 0.9672, 0.3494, 0.7161], ["O", 0.9917, 0.0141, 0.7859], ["Ta", 0.395, 0.2002, 0.8841], ["O", 0.17, 0.3468, 0.9638], ["O", 0.2, 0.7021, 0.9177], ["O", 0.019, 0.8681, 0.8455], ["O", 0.4855, 0.3537, 0.9204], ["O", 0.0798, 0.1675, 0.8349], ["Ta", 0.4395, 0.2498, 0.7712], ["O", 0.595, 0.0141, 0.7026], ["O", 0.9908, 0.4872, 0.6226], ["O", 0.4329, 0.3963, 0.8699], ["O", 0.0024, 0.8184, 0.9079], ["O", 0.8408, 0.158, 0.6236], ["O", 0.4237, 0.3921, 0.747], ["O", 0.9939, 0.978, 0.6231], ["Ta", 0.1377, 0.035, 0.8213], ["O", 0.478, 0.6553, 0.7257], ["O", 0.6512, 0.639, 0.915], ["O", 0.2904, 0.1008, 0.8508], ["O", 0.5159, 0.8905, 0.8224], ["O", 0.8157, 0.1543, 0.9651], ["Sc", 0.8503, 0.4408, 0.6516], ["O", 0.3322, 0.6852, 0.6248], ["Ta", 0.113, 0.7334, 0.7047], ["Ta", 0.803, 0.3462, 0.8852], ["Ta", 0.0605, 0.3317, 0.8394], ["O", 0.8156, 0.9783, 0.9143], ["O", 0.3203, 0.1776, 0.9664], ["O", 0.8539, 0.6715, 0.6222], ["Ta", 0.6977, 0.0228, 0.9345], ["O", 0.0162, 0.5067, 0.9654], ["O", 0.9883, 0.3737, 0.8068], ["O", 0.1482, 0.8939, 0.7958], ["Ta", 0.6202, 0.6908, 0.6538], ["Ta", 0.1239, 0.7188, 0.7828], ["O", 0.433, 0.0663, 0.7852], ["O", 0.3168, 0.284, 0.6885], ["O", 0.0505, 0.0592, 0.6762], ["Ta", 0.5571, 0.9965, 0.7899], ["O", 0.5866, 0.2523, 0.8782], ["Ta", 0.6693, 0.4912, 0.9408], ["Sc", 0.3453, 0.7224, 0.8439], ["O", 0.6224, 0.3624, 0.7868], ["O", 0.5166, 0.5261, 0.6807], ["Ta", 0.1462, 0.5219, 0.9357], ["O", 0.4824, 0.9904, 0.6245], ["Ta", 0.4765, 0.5574, 0.8928], ["O", 0.2438, 0.6832, 0.8042], ["O", 0.524, 0.5142, 0.6256], ["O", 0.9374, 0.3072, 0.6773], ["Ta", 0.3738, 0.4537, 0.7132], ["Ta", 0.3029, 0.3035, 0.941], ["Ta", 0.9885, 0.8257, 0.6478], ["O", 0.4047, 0.1108, 0.6814], ["Ta", 0.9816, 0.0485, 0.7481], ["O", 0.7297, 0.1718, 0.7931], ["Sc", 0.8726, 0.853, 0.9352], ["O", 0.3174, 0.6697, 0.9638], ["O", 0.9098, 0.2683, 0.8647], ["O", 0.7325, 0.1846, 0.9109], ["O", 0.2189, 0.4977, 0.8512], ["O", 0.7661, 0.2746, 0.7265], ["O", 0.6832, 0.8561, 0.9632], ["O", 0.8091, 0.7735, 0.6681], ["O", 0.2876, 0.1967, 0.7966], ["O", 0.4889, 0.6965, 0.8696], ["O", 0.9426, 0.5637, 0.871], ["Sc", 0.3267, 0.8396, 0.647], ["O", 0.6635, 0.3514, 0.9666], ["O", 0.6694, 0.3515, 0.6245], ["O", 0.1704, 0.1399, 0.7339], ["O", 0.1666, 0.8994, 0.6713], ["O", 0.3522, 0.0325, 0.9105], ["O", 0.3119, 0.487, 0.9185], ["O", 0.4994, 0.0044, 0.9645], ["O", 0.4619, 0.1722, 0.7351], ["O", 0.2394, 0.8039, 0.8638], ["O", 0.9703, 0.6477, 0.6719], ["O", 0.7777, 0.4645, 0.9141], ["O", 0.8002, 0.9099, 0.7282], ["O", 0.184, 0.4208, 0.7152], ["Ta", 0.2081, 0.0733, 0.6958], ["Ta", 0.803, 0.3752, 0.8026], ["O", 0.6612, 0.8151, 0.6221], ["O", 0.1889, 0.744, 0.7457], ["O", 0.4886, 0.4789, 0.9649], ["O", 0.9268, 0.5697, 0.7872], ["O", 0.9592, 0.2088, 0.7455], ["Ta", 0.5838, 0.1842, 0.7049], ["Sc", 0.9992, 0.1883, 0.6479], ["Sc", 0.4847, 0.3197, 0.6519], ["O", 0.8131, 0.6597, 0.9638], ["O", 0.148, 0.8248, 0.6221], ["O", 0.1558, 0.3176, 0.6242], ["O", 0.2269, 0.1947, 0.9085], ["O", 0.0007, 0.4177, 0.9108], ["Ta", 0.3421, 0.8877, 0.9349], ["O", 0.5064, 0.8843, 0.9195], ["O", 0.996, 0.5337, 0.719], ["O", 0.2791, 0.7547, 0.6896], ["Ta", 0.0536, 0.7604, 0.8747], ["O", 0.0897, 0.8919, 0.7205], ["O", 0.5613, 0.9006, 0.7563], ["O", 0.9977, 0.9918, 0.9644], ["O", 0.5706, 0.7973, 0.6779], ["O", 0.3467, 0.186, 0.6243], ["O", 0.2001, 0.8553, 0.9649]]}, "definitions": "The barrier for holes is the channel's valence edge less the insulator's, and that for electrons is the insulator's conduction edge less the channel's. By our own rule, the glass's valence edge passes over one filled level for every 20 anions, which in oxides usually puts it 0.2 to 0.7 eV under the highest, and with nitrogen can put it further. Its conduction edge passes over up to as many empty levels that are spread over fewer than ten atoms.", "run_times": ["r²SCAN and HSE06 on the channel's crystal (8 atoms): 8 s on 16 vCPUs (Intel Xeon).", "melt, quench and vibrations of the glass with PET-MAD, 6 runs (99 atoms): 1,970 to 3,091 s each on 4 vCPUs (AMD EPYC).", "r²SCAN relaxation of the glass in the DFT code, 6 runs (99 atoms): 125 to 1,124 s each on 16 vCPUs (AMD EPYC, Intel Xeon).", "levels of the glass in the DFT code, once with HSE06 and twice with dielectric-dependent PBE0, 6 runs (99 atoms): 198 to 1,037 s each on 16 vCPUs (AMD EPYC, Intel Xeon).", "melt and quench of the insulator on the channel with PET-MAD, 10 runs (279 atoms): 1,355 to 2,240 s each on 16 vCPUs (AMD EPYC).", "r²SCAN relaxation of the stack in the DFT code, 10 runs (375 atoms): 198 to 651 s each on 16 vCPUs (AMD EPYC, Intel Xeon)."]}